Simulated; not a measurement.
{"formula": "HoPdBi", "space_group": "F-43m", "property": "phonon spectrum", "method": {"name": "harmonic phonons by finite displacements in r²SCAN", "program": "Our DFT code for the forces and phonopy 4.13 for the interpolation, with our own scripts for the force constants and sums", "known_error": "In our tests on crystals that r²SCAN makes metals without moments, the entropy at 298 K was typically 2% from the measured one and at worst 13% too low (13 crystals), the highest optical frequency at Γ, without any longitudinal shift, typically 4% and at worst 14% (14), and the zone's boundary wasn't tested."}, "notes": ["The force constants are from frozen waves at 6 distinct wavevectors, on a superlattice that is at least 13 Å across.", "The electrons are smeared by 0.15 eV, which weakens any anomaly that comes from the Fermi surface.", "The sums over the modes are given whether or not the crystal survives to each temperature, and leave out anharmonicity, thermal expansion and the electrons' part.", "The sums also lack the part of the 4f electrons that are held in the core.", "The k-points can move a metal's low modes far: in our tests a denser mesh raised one by half in one metal, and made a large imaginary one real in another.", "An instability that the Fermi surface causes between the calculated wavevectors could be missed, as could a weak one to a uniform strain.", "The Debye temperature is that of a Debye spectrum with the same mean frequency, and can lie far from the usual one, which rests on the sound waves.", "The dispersion's lines are in the reciprocal axes of the conventional cell, and run from Γ up to the wave that doubles the primitive cell. A point with * is interpolated, which is least sure for the lowest branches, and can make a real mode imaginary.", "The vibrations are calculated without spin–orbit coupling, which can shift them with such heavy atoms.", "Our tests of these vibrations against measurement had no crystal with a partly filled 4f shell in the core.", "The remaining notes are on the crystal's structure and ground state.", "Ho is calculated as trivalent, with its 4f electrons held in the core, so their moment and levels are left out. Its PAW file is pslibrary's, regenerated with an added f projector that was set by agreement with VASP.", "The ground state's values with spin–orbit coupling are our DFT code's without it, plus the changes that VASP finds in r²SCAN, since our DFT code can't add it with our PAW files that hold 4f electrons in the core."], "caution": "Some of these results are doubtful; see the notes after them.", "structure": {"cell": {"a": 6.65}, "sites": [["Ho", "4a", 0, 0, 0], ["Pd", "4c", 0.25, 0.25, 0.25], ["Bi", "4b", 0.5, 0.5, 0.5]], "relaxed_in": "r²SCAN", "starting_structure": "a calculated one from the Materials Project"}, "values": {"has_imaginary_modes": false, "highest_frequency_cm-1": 147, "optical_frequencies_at_gamma_cm-1": [119, 119, 119, 139, 139, 139], "frequencies_at_zone_boundary_cm-1": {"L": [63, 63, 96, 100, 100, 130, 132, 141, 141], "X": [75, 75, 77, 92, 92, 127, 134, 144, 144]}, "dispersion_cm-1": {"(ζ, 0, 0)": {"ζ = 0": [0, 0, 0, 119, 119, 119, 139, 139, 139], "ζ = 1/4*": [24, 24, 45, 115, 116, 116, 141, 141, 142], "ζ = 1/2": [46, 46, 84, 103, 110, 110, 143, 143, 144], "ζ = 3/4*": [64, 64, 86, 100, 100, 112, 141, 144, 144], "ζ = 1": [75, 75, 77, 92, 92, 127, 134, 144, 144]}, "(ζ, ζ, 0)": {"ζ = 0": [0, 0, 0, 119, 119, 119, 139, 139, 139], "ζ = 1/4*": [33, 34, 62, 111, 114, 116, 140, 141, 145], "ζ = 1/2": [62, 63, 91, 100, 105, 116, 136, 140, 146], "ζ = 3/4*": [77, 79, 80, 88, 99, 126, 133, 142, 143], "ζ = 1": [75, 75, 77, 92, 92, 127, 134, 144, 144]}, "(ζ, ζ, ζ)": {"ζ = 0": [0, 0, 0, 119, 119, 119, 139, 139, 139], "ζ = 1/8*": [21, 21, 40, 116, 117, 117, 140, 140, 142], "ζ = 1/4*": [40, 40, 75, 111, 112, 112, 141, 141, 145], "ζ = 3/8*": [55, 55, 96, 104, 104, 114, 141, 141, 142], "ζ = 1/2": [63, 63, 96, 100, 100, 130, 132, 141, 141]}}, "density_of_states": {"bin_width_cm-1": 10, "percent_of_modes": [0, 0, 1, 1, 2, 4, 7, 9, 6, 11, 12, 8, 5, 9, 24]}, "mean_frequency_cm-1": 106, "mean_frequency_by_element_cm-1": {"Ho": 104, "Pd": 118, "Bi": 96}, "debye_temperature_of_the_mean_frequency_K": 203, "widest_gap_cm-1": 0, "zero_point_energy_meV_per_atom": 19.7, "vibrational_free_energy_meV_per_atom": {"50 K": 19, "100 K": 12, "200 K": -16, "298 K": -55, "600 K": -221, "1000 K": -500}, "vibrational_entropy_J_per_K_mol_atoms": {"50 K": 6.6, "100 K": 18.3, "200 K": 33.8, "298 K": 43.4, "600 K": 60.6, "1000 K": 73.3}, "isochoric_heat_capacity_J_per_K_mol_atoms": {"50 K": 12.4, "100 K": 20.4, "200 K": 23.7, "298 K": 24.4, "600 K": 24.8, "1000 K": 24.9}, "isochoric_specific_heat_at_298_K_J_per_g_K": 0.152, "mean_on_site_force_constant_N_per_m": {"Ho": 113, "Pd": 93, "Bi": 124}, "rms_displacement_along_one_axis_at_298_K_Å": {"Ho": 0.08, "Pd": 0.088, "Bi": 0.078}, "rms_displacement_along_one_axis_at_0_K_Å": {"Ho": 0.033, "Pd": 0.039, "Bi": 0.031}}, "ground_state": {"method": "r²SCAN", "program": "our DFT code", "energy_above_hull_meV_per_atom": 0, "magnetic_order_without_4f_moments": "none"}, "notes_on_the_results": {"notes": ["The zone's boundary is listed only where a wave doubles the cell. The softest mode there has 38% of its kinetic energy on Bi, 34% on Pd and 28% on Ho, and moves the atoms mostly across the wavevector. Pd moves furthest.", "The spectrum has no gap wider than 6 cm⁻¹.", "It's calculated as a metal, without LO–TO splitting, so if the real crystal has a gap, the top of each band of modes may be too low.", "The remaining notes are on the crystal's structure and ground state.", "The ground state's bands, in r²SCAN, touch or overlap only slightly, and that functional can close a real gap."]}, "run_times": {"this_property": ["Our DFT code, r²SCAN single point (3 atoms, 12×12×12 k-mesh): 10 s on 4 vCPUs (AMD EPYC).", "Our DFT code, r²SCAN single point, 14 runs: from 18 s (3 atoms, 12×12×12 k-mesh) to 76 s (12 atoms, 432 k-points) on 16 vCPUs (AMD EPYC), summing to 10 min.", "phonopy, phonon spectrum and thermal properties from given force constants (3 atoms): 2 s on 4 vCPUs (AMD EPYC).", "phonopy, phonon density of states from given force constants (3 atoms): 2 s on 4 vCPUs (AMD EPYC).", "phonopy, phonon dispersion from given force constants (3 atoms): 2 s on 4 vCPUs (AMD EPYC).", "Together these used 2.7 vCPU-hours."]}}